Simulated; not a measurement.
{"formula": "La3Si6N11", "space_group": "P4bm", "property": "Bader charges", "method": {"name": "r²SCAN, with Bader's analysis of the density", "program": "our DFT code", "known_error": "In our tests on over 100 crystals, our DFT code's and VASP's mean charges of an element differed by 0.01 e in the median, and by about 0.3 e at most, in perchlorates, where our DFT code's match a calculation with all the electrons."}, "notes": ["Sites are numbered by element in the order of the structure's list, and are given only where an element's atoms differ by 0.05 e or more.", "A Bader charge is not an oxidation state: in a salt it's usually smaller, and in an alloy it also counts how the atoms share the space.", "Our own script averages the atoms' charges, and gives any maximum of the density on a bond between two like atoms of a non-metal or metalloid to those atoms.", "The remaining notes are on the crystal's structure and ground state.", "The gap in r²SCAN is typically 20 to 30% too narrow, by our tests."], "values": {"mean_charges_e": {"La": 2.01, "Si": 3.18, "N": -2.28}, "charges_of_unlike_sites_e": {"N1": -2.3, "N2": -2.37, "N3": -2.26, "N4": -2.25}, "mean_basin_volumes_Å3": {"La": 18.7, "Si": 3.2, "N": 16.1}}, "structure": {"cell": {"a": 10.197, "c": 4.85}, "sites": [["La", "2a", 0, 0, 0], ["La", "4c", 0.181, 0.681, 0.0132], ["Si", "4c", 0.3833, 0.8833, 0.0442], ["Si", "8d", 0.0783, 0.2094, 0.5344], ["N", "2b", 0.5, 0, 0.0696], ["N", "4c", 0.3463, 0.8463, 0.6981], ["N", "8d", 0.0744, 0.233, 0.1817], ["N", "8d", 0.0799, 0.822, 0.6406]], "relaxed_in": "r²SCAN", "starting_structure": "a measured one from the Crystallography Open Database"}, "ground_state": {"method": "r²SCAN", "program": "our DFT code", "energy_above_hull_meV_per_atom": 0, "magnetic_order": "none"}, "run_times": {"this_property": ["Our DFT code, r²SCAN single point with Bader charges (40 atoms, 72 k-points): 26 s on 16 vCPUs (AMD EPYC)."]}}